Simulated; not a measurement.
{"formula": "CrPa2O7", "space_group": "R-3m", "property": "magnetic ordering temperature, exchange couplings and magnons", "method": {"name": "r²SCAN linear response, with a classical Monte Carlo", "program": "The DFT code and UppASD 6.0.2"}, "notes": ["These values belong to the calculated collinear order, which may well not be the real one, and another order would have others.", "The spins are turned slightly, with all the electrons free to relax, and the energy is mapped on E = −Σ J e·e over pairs of unit vectors, so a positive J favours parallel spins.", "The Curie–Weiss temperature is much rougher than an ordering temperature, and can have the wrong sign where couplings compete.", "A coupling's neighbours are the number of such pairs that an atom of its first site has, on average.", "An element's sites are numbered as they come in the structure.", "The values leave out spin–orbit coupling.", "The remaining notes are on the crystal's structure and ground state.", "Few compounds of Pa have been made, so a missing competing phase is likelier than usual.", "Without a U, r²SCAN can turn an insulating oxide or halide with moments into a metal.", "r²SCAN can give a metal moments that are too large, or that the real one lacks, and can choose the wrong order."], "caution": "Some of these results are doubtful; see the notes after them.", "structure": {"cell": {"a": 3.784, "c": 29.324}, "sites": [["Cr", "3a", 0, 0, 0], ["Pa", "6c", 0, 0, 0.4286], ["O", "3b", 0, 0, 0.5], ["O", "6c", 0, 0, 0.0658], ["O", "6c", 0, 0, 0.2233], ["O", "6c", 0, 0, 0.3479]], "relaxed_in": "r²SCAN", "starting_structure": "a calculated one from the Alexandria database"}, "values": {"curie_temperature_K": 198, "mean_field_temperature_K": 314, "curie_weiss_temperature_K": 314, "model_keeps_the_order": true, "magnon_bandwidth_meV": 106, "spin_wave_stiffness_meV_Å2": 121, "exchange_stiffness_pJ_per_m": 0.8, "mean_spins_with_what_they_induce_μB": {"Cr": 2.0}, "chief_couplings": [{"pair": "Cr–Cr", "distance_Å": 3.78, "neighbours": 6, "J_meV": 10.4}, {"pair": "Cr–Cr", "distance_Å": 6.55, "neighbours": 6, "J_meV": 1.7}, {"pair": "Cr–Cr", "distance_Å": 7.57, "neighbours": 6, "J_meV": 0.7}, {"pair": "Cr–Cr", "distance_Å": 10.01, "neighbours": 12, "J_meV": 0.26}, {"pair": "Cr–Cr", "distance_Å": 10.01, "neighbours": 6, "J_meV": 0.01}]}, "ground_state": {"method": "r²SCAN", "program": "dft", "energy_above_hull_meV_per_atom": 220, "magnetic_order": "ferromagnetic", "kind_of_order_is_decided_in_this_method": false}, "notes_on_the_results": {"notes": ["An oxide or a halide without a gap is often a false metal, whose couplings can be far from the real crystal's.", "In this calculation it is a metal. The moment on O4 (0.26 μB) counts as induced, and not as a spin. Induced moments are by Hirshfeld's partitioning.", "All of one atom's couplings add up to: Cr +81.3 meV. The model fades them out between 12 and 24 Å, and each sum is of the faded ones, though the chief couplings are given whole.", "In the model this order is stable against every small turn, so no spiral, canting or other order lies lower.", "In one direction its order has next to no stiffness, since its layers or chains are hardly coupled or since couplings cancel, and a lone layer or chain of such spins never quite orders. So the Monte Carlo's figure is only an estimate: the temperature at which the order spreads across the finite sample that was simulated, or across one of its layers. Whether and where the real crystal orders would depend on its anisotropy and on quantum fluctuations, which are left out.", "The magnons are from linear spin-wave theory without anisotropy. Their stiffness is the geometric mean of three principal values that run from 6.2 to 530 meV Å². The higher magnons would be broadened by the electrons' spin flips.", "The response is on a k-mesh of 784 points, with a smearing of 0.1 eV.", "A metal's distant couplings converge slowly. In our test on 142 metals of up to 16 atoms, by the force theorem, a k-mesh 1.5 times as fine, with the couplings faded out by 36 Å, changed the mean-field temperature by a median 1%. It changed those stiffnesses and magnon speeds that we would give as values by a median 3%, and one in ten by over 14%, and it reversed the order's stability against small turns in 9 of the metals.", "The remaining notes are on the crystal's structure and ground state.", "The magnetic order is undecided, since the lowest states are too close to rank with confidence.", "The Cr ions lie on a symmetry axis and, by a rough count from the net moment, may have their d level partly filled, and no run started from a Jahn–Teller distortion that alternates from ion to ion. So r²SCAN could have missed a gap that needs such a distortion, or an order of the orbitals or charges."]}, "run_times": {"this_property": ["r²SCAN single point (10 atoms, 144 k-points, spin-polarised, light settings): 12 s on 4 vCPUs (Intel Xeon).", "r²SCAN single point with exchange couplings (10 atoms, 784 k-points, spin-polarised): 6.6 min on 4 vCPUs (Intel Xeon).", "UppASD, classical Heisenberg Monte Carlo temperature scan with the model's ground state and spin waves (1 spin and 246 couplings per cell, supercells of some thousands of spins): 3.5 min on 2 vCPUs (AMD EPYC).", "Together these used 34 vCPU-minutes."]}}